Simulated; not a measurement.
{"formula": "YSc3Se6", "space_group": "P2_1/m", "property": "Bader charges", "method": {"name": "r²SCAN, with Bader's analysis of the density", "program": "our DFT code", "known_error": "In our tests on over 100 crystals, our DFT code's and VASP's mean charges of an element differed by 0.01 e in the median, and by about 0.3 e at most, in perchlorates, where our DFT code's match a calculation with all the electrons."}, "notes": ["Sites are numbered by element in the order of the structure's list, and are given only where an element's atoms differ by 0.05 e or more.", "A Bader charge is not an oxidation state: in a salt it's usually smaller, and in an alloy it also counts how the atoms share the space.", "Our own script averages the atoms' charges, and gives any maximum of the density on a bond between two like atoms of a non-metal or metalloid to those atoms."], "values": {"mean_charges_e": {"Y": 1.96, "Sc": 1.81, "Se": -1.23}, "charges_of_unlike_sites_e": {"Se1": -1.26, "Se2": -1.24, "Se3": -1.14, "Se4": -1.27, "Se5": -1.2, "Se6": -1.28}, "mean_basin_volumes_Å3": {"Y": 15.1, "Sc": 10.9, "Se": 31.7}}, "structure": {"cell": {"a": 11.561, "b": 3.909, "c": 11.381, "beta": 112.37}, "sites": [["Y", "2e", 0.0491, 0.25, 0.2056], ["Sc", "2e", 0.1662, 0.25, 0.5957], ["Sc", "2e", 0.437, 0.25, 0.338], ["Sc", "2e", 0.7058, 0.25, 0.9802], ["Se", "2e", 0.1064, 0.25, 0.9684], ["Se", "2e", 0.3923, 0.25, 0.5616], ["Se", "2e", 0.4534, 0.25, 0.113], ["Se", "2e", 0.7418, 0.25, 0.757], ["Se", "2e", 0.7911, 0.25, 0.2385], ["Se", "2e", 0.9264, 0.25, 0.5878]], "relaxed_in": "r²SCAN", "starting_structure": "a calculated one from the Alexandria database"}, "ground_state": {"method": "r²SCAN", "program": "our DFT code", "energy_above_hull_meV_per_atom": 38, "magnetic_order": "none"}, "notes_on_the_results": {"notes": ["The remaining notes are on the crystal's structure and ground state.", "At its size, the gap in r²SCAN is typically 20 to 40% too narrow, by our tests, and can be under half the real one."]}, "run_times": {"this_property": ["Our DFT code, r²SCAN single point with Bader charges (20 atoms, 90 k-points): 23 s on 16 vCPUs (AMD EPYC)."]}}